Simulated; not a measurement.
{"film": "amorphous In–Ga–Zn oxide (In:Ga:Zn = 10:1:1)", "defect": "an added O₂ molecule", "series": "O₂ molecules in amorphous In–Ga–Zn oxide (In:Ga:Zn = 10:1:1), from site to site", "method": "Plane-wave PAW DFT in our DFT code, at the one k-point (¼, ¼, ¼) and at the film's own fixed lattice. r²SCAN found the structures, with the middle of a smooth cutoff at 330 eV in the searches and then at 540 eV. HSE06, DD-PBE0 and HISS are single points at those structures, at 510 eV. DD-PBE0 has 1/ε∞ = 0.25 of exact exchange, by the film's calculated ε∞, and HISS is a double range-separated hybrid. An even number of electrons was relaxed without spin, and then tested for a lower magnetic state in r²SCAN, but not in the hybrids. \"HSE06, relaxed\" is no single point, but has each structure converged again in HSE06. At each charge DFT relaxed starting structures about the site. Where a first round of those gave a form of the wanted sort, with an even number of electrons, a learned potential proposed more. The lowest form of that sort was taken, which needn't be the lowest in the cell. Where hops were searched, it then settled, step by step, into any lower minimum that it reaches with its charge kept, either over less than 0.2 eV or, if that minimum is no hop away, by a way no higher than its lowest hop. The film wasn't annealed about it. The two added O stay bonded: as a molecule at 0, a superoxide at −1 and a peroxide at −2. Unlike other even forms, the molecule was relaxed with spin, as a triplet, and has to keep at least 1.4 of its spin of 2 on its own atoms. Two separate added O may lie lower, and so may the charge −4, as two oxide ions. The first starts lay within about 3.5 Å of the chosen O, and were followed wherever they relaxed to. No dispersion correction was added, which would lower a molecule's energy in the film. Its turning and rattling are treated as harmonic vibrations, which is crude in a wide void. A formation energy has the Fermi level at the same method's conduction edge, counts O from ½O₂ at rest, and has Kumagai and Oba's correction for a charge's images. A level (q/q′) is the Fermi level at which those charges' lowest forms tie. Unless they say otherwise, levels are counted from the same method's conduction edge in the perfect cell, with its atoms at rest, so a positive one is in the band. The valence edge is that cell's highest filled level, and a level under it means that the holes would rather be in the band. Two charges' forms may lie at different places, and what is calculated from both then includes the energy of that move. The edges are from a 2×2×2 mesh through Γ. Electrons that spread over more than a quarter of the atoms are the band's, and give no value. Atoms' charges and spins, lengths and harmonic wavenumbers are r²SCAN's, the last with all but the defect's own atoms held. A free energy adds the ideal gases, those atoms' modes and an O₂'s spin states, less the chosen O's three modes for each O of the film that those atoms include or replace, and no other change in the film's vibrations or edges. To see whether the glass itself had relaxed, each of r²SCAN's forms was undone and relaxed, which can miss a gain. A form one hop away wasn't, and may include one. It's the end of a hop that was recorded, and others may end lower. In, Ga and Zn count as bonded to O, F or N within 2.65, 2.35 and 2.5 Å, and to Cl within 0.35 more. Two anions are bonded within 2.1 Å, or 2.3 with Cl. A metal's count of O leaves out an added O₂. Its bond to O is broken or made if it passes that length by 0.15 Å on both sides. Coordinates are in Å from the middle of the defect's anions, or from the O that has most of a lone hole, as are a form's distances to the chosen site and to other forms. The film's change leaves out any atom that is added or taken out, with its bonds.", "film's_making": "The film is modelled by 7 cubic, periodic and stoichiometric cells of 177 atoms, with no surface and no hydrogen of their own. A learned potential cooled each from a melt, at 30 K/ps from 1,900 to 700 K, at no pressure. Most compositions were cooled more slowly, but those like this one then tend to crystallise. 1 more of this film's cells was dropped for beginning to crystallise. r²SCAN relaxed the cells to zero pressure, though a cube keeps a shear stress of about 1 GPa, and aged them: it put a vacancy (neutral, and +2) or a proton at each O, or a hydride beside each metal atom, relaxed, undid that and relaxed again, and kept any form that was over 0.04 eV lower with no O–O or metal–metal bond. A wider search can still find lower ones. A sputtered or ALD film isn't made so, and its structure may differ.", "known_errors": "At 30 sites of ten such defects in three compositions, r²SCAN's search was repeated with up to twice the starts and other random shakes. Of their 55 forms, 51 kept their energy within 0.05 eV. The other four differed by 0.3 to 0.5 eV (20 to 35% of r²SCAN's mean gap), two each way, so a search can miss a lower form. In cells four times as large, relaxed again in r²SCAN at the lower cutoff and with no new search, 55 formation energies moved by 0.13 eV, and 39 levels by 0.12 (root mean squares; both about 9% of that gap). Those of charged added O, of two holes and of two trapped electrons moved by up to 0.5. At the same structures, 16 r²SCAN levels differed in VASP by 0.04 eV, and 47 formation energies by 0.08 (root mean squares; 3 and 6% of that gap). From each method's conduction edge, 27 two-electron levels of added O, and of N, F or Cl in an O's place, lay on average 0.60 eV higher in r²SCAN than in the RPA with G₀W₀'s edge, and 0.42 higher in HSE06 (20 and 14% of G₀W₀'s gap). DD-PBE0's and HISS's differed from the RPA's by 2 and 4% of it (root mean squares).", "lab_check": "No energy or level of this defect in an amorphous film was compared with a measurement, so those and their trends with composition are unchecked. We found no sound measured energy of a peroxide of In, Ga or Zn. In crystals, the enthalpies of making Li₂O₂, SrO₂ and BaO₂ from their metals' oxides and O₂ were compared with measured ones, at 298 K and with r²SCAN's harmonic modes. HSE06's were too high by 0.29 eV for each added O (a root mean square; 49% of their size), which misses our bar of 0.2 eV, DD-PBE0's by 49%, HISS's by 41% and r²SCAN's by 27%. HSE06's changes between metals were off by 17% of the measured changes, within our bar of 50%. HSE06's gap of amorphous InGaZnO₄ is 21% under measured ones, and DD-PBE0's and HISS's are 8 to 9% over.", "cell": {"atoms": "In60 Ga6 Zn6 O105", "side_Å": 13.36, "film's_density_g/cm³": 6.57}, "site": "cell 4, site 165, an O that was chosen beside its cell's widest void, though its defect then led to a lower form of the cell", "cell's_gap_eV": {"r²SCAN": 0.94, "HSE06": 1.96, "DD-PBE0": 2.65, "HISS": 2.86, "HSE06, relaxed": 2.03}, "calculated_static_permittivity_in_the_correction": 14.6, "charges": [{"charge": "0", "starting_structures": "37", "it_is": "a triplet O₂ molecule", "bonds": ["O–O at 1.216 Å"], "its_anions": [{"atom": "O", "its_metals_(and_how_many_O_each_has)": "none", "Bader_charge_e": -0.05, "spin": 0.91}, {"atom": "O", "its_metals_(and_how_many_O_each_has)": "none", "Bader_charge_e": -0.1, "spin": 0.88}], "from_the_chosen_site_Å": 3.18, "film's_change": {"furthest_move": "O by 0.94 Å", "move_over_0.5_Å": "2 O and 1 In", "bonds_broken": "3 In–O", "bonds_made": "4 In–O"}, "its_own_atoms'_wavenumbers_cm⁻¹": [1494, 251, 206, 143, 117, 104], "formation_energy_eV": {"r²SCAN": 0.63, "HSE06": 1.01, "DD-PBE0": 0.99, "HISS": 0.86, "HSE06, relaxed": 0.99}, "to_add_for_a_free_energy_eV": {"against": "0.2 bar of O₂", "100 °C": 0.63}}, {"charge": "−1", "starting_structures": "14, of which 1 shared their charge with a band, or had another spin on the molecule", "it_is": "a superoxide ion", "bonds": ["O–O at 1.325 Å"], "its_anions": [{"atom": "O", "its_metals_(and_how_many_O_each_has)": "In at 2.30 Å (5 O)", "Bader_charge_e": -0.44, "spin": 0.44}, {"atom": "O", "its_metals_(and_how_many_O_each_has)": "In at 2.30 Å (4 O)", "Bader_charge_e": -0.36, "spin": 0.49}], "from_the_chosen_site_Å": 2.95, "film's_change": {"furthest_move": "O by 0.46 Å", "bonds_broken": "1 In–O"}, "its_own_atoms'_wavenumbers_cm⁻¹": [1177, 347, 307, 240, 176, 166], "highest_filled_Kohn–Sham_level,_where_it's_over_the_valence_edge_and_lies_at_the_defect,_from_the_conduction_edge_eV": {"r²SCAN": -0.57, "HSE06": -1.67, "DD-PBE0": -2.37, "HSE06, relaxed": -1.56}, "formation_energy_eV": {"r²SCAN": 0.45, "HSE06": 0.68, "DD-PBE0": 0.37, "HISS": 0.06, "HSE06, relaxed": 0.63}, "of_which_the_images'_correction_in_r²SCAN_eV": 0.06, "to_add_for_a_free_energy_eV": {"against": "0.2 bar of O₂", "100 °C": 0.7}}, {"charge": "−2", "starting_structures": "40", "it_is": "a peroxide ion", "bonds": ["O–O at 1.465 Å"], "its_anions": [{"atom": "O", "its_metals_(and_how_many_O_each_has)": "In at 2.16 Å (4 O), In at 2.25 Å (4 O)", "Bader_charge_e": -0.69}, {"atom": "O", "its_metals_(and_how_many_O_each_has)": "Ga at 1.95 Å (3 O), In at 2.29 Å (4 O)", "Bader_charge_e": -0.72}], "from_the_chosen_site_Å": 3.29, "film's_change": {"furthest_move": "Ga by 1.10 Å", "move_over_0.5_Å": "1 Ga", "bonds_broken": "2 In–O and 1 Ga–O"}, "its_own_atoms'_wavenumbers_cm⁻¹": [892, 546, 430, 340, 323, 190], "highest_filled_Kohn–Sham_level,_where_it's_over_the_valence_edge_and_lies_at_the_defect,_from_the_conduction_edge_eV": {"r²SCAN": -0.49, "HSE06": -1.54, "DD-PBE0": -2.24, "HSE06, relaxed": -1.54}, "formation_energy_eV": {"r²SCAN": 0.68, "HSE06": 0.72, "DD-PBE0": 0.1, "HISS": -0.42, "HSE06, relaxed": 0.56}, "of_which_the_images'_correction_in_r²SCAN_eV": 0.33, "to_add_for_a_free_energy_eV": {"against": "0.2 bar of O₂", "100 °C": 0.77}}], "between_the_charges'_forms_in_r²SCAN_Å": {"0 and −1": 0.4, "0 and −2": 0.3, "−1 and −2": 0.4}, "levels_from_the_conduction_edge_eV": {"(0/−2)": {"r²SCAN": 0.03, "HSE06": -0.15, "DD-PBE0": -0.45, "HISS": -0.64, "HSE06, relaxed": -0.21}, "(0/−1)": {"r²SCAN": -0.18, "HSE06": -0.32, "DD-PBE0": -0.63, "HISS": -0.8, "HSE06, relaxed": -0.36}, "(−1/−2)": {"r²SCAN": 0.24, "HSE06": 0.03, "DD-PBE0": -0.27, "HISS": -0.48, "HSE06, relaxed": -0.07}}, "correlation_energy_U,_the_second_electron's_level_less_the_first's_eV": {"r²SCAN": 0.42, "HSE06": 0.35, "DD-PBE0": 0.36, "HISS": 0.32, "HSE06, relaxed": 0.29}, "stablest_of_these_charges_at_the_conduction_edge,_before_any_hop": {"r²SCAN": "−1", "HSE06": "−1", "DD-PBE0": "−2", "HISS": "−2", "HSE06, relaxed": "−2"}, "those_methods_agree_on_it": false, "notes": ["Adding this defect and undoing it lowered the cell by 0.64 eV in r²SCAN, so the search began again from the lower cell, in which the chosen O may have moved, and all values are counted from that.", "At charge −2, the film doesn't go back once the defect is undone, but in r²SCAN stays 0.36 eV over where it began."], "note_on_the_runs": "A run of rough relaxations has up to four, with the time of all and the steps of the longest.", "run_times": ["rough r²SCAN relaxations of a search, in our DFT code, 27 runs (179 atoms): 160 to 3,439 s each on 8 vCPUs (AMD EPYC, Intel Xeon).", "rough r²SCAN relaxations of a search, in our DFT code, 60 runs (177 to 179 atoms): 95 to 2,569 s each on 4 vCPUs (AMD EPYC, Intel Xeon).", "relaxations with a learned potential, and not DFT, 6 runs (179 atoms): 7 to 9 s each on one shared H100.", "r²SCAN relaxation and single point, in our DFT code, 6 runs (177 to 179 atoms): 295 to 850 s each on 8 vCPUs (AMD EPYC, Intel Xeon).", "r²SCAN relaxation and single point, in our DFT code (179 atoms): 1,893 s on 16 vCPUs (Intel Xeon).", "single points in HSE06, DD-PBE0, HISS, with the search for lower states, in our DFT code, 4 runs (177 to 179 atoms): 44 to 383 s each on one H100.", "HSE06 relaxation and single point, in our DFT code, 4 runs (177 to 179 atoms): 23 to 106 s each on one H100.", "r²SCAN force constants by finite differences, in our DFT code, 4 runs (177 to 179 atoms): 468 to 4,420 s each on 8 vCPUs (Intel Xeon).", "the molecule O₂ in each method, in our DFT code (2 atoms): 82 s on one H200.", "rough r²SCAN relaxations of a search, in our DFT code (177 atoms): 9 s on one H200.", "single points in r²SCAN, HSE06, DD-PBE0, HISS, with the search for lower states, in our DFT code (177 atoms): 157 s on one H100.", "single points in HSE06, with the search for lower states, in our DFT code (177 atoms): 47 s on one H100.", "r²SCAN relaxation and single point, in our DFT code (177 atoms): 12 s on one H200."]}